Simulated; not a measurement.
{"formula": "NdVO4", "space_group": "I4_1/amd", "property": "the optical frequencies, with the atoms that move in each", "method": {"name": "lattice dynamics at Γ, starting from the crystal as relaxed in r²SCAN", "program": "our DFT code", "run_in": "r²SCAN", "as_run": ["Our DFT code calculated the vibrations at Γ by perturbation theory in r²SCAN, for the relaxed crystal."], "in_general": "The harmonic frequencies at the zone centre of the primitive cell are calculated in the ground state's own method and magnetic order, for a metal or an insulator. They leave out the longitudinal shift, anharmonicity and the rest of the zone, so they can't show that a crystal is stable. Against 15 or more crystals' measurements, r²SCAN's and HSE06's highest frequency was typically 2 or 3% off, more if soft. Our DFT code gives the force constants, or VASP the forces on displaced atoms, from which our own scripts take them. The scripts impose the crystal's symmetry and the acoustic sum rule, and find the modes.", "caveats": ["Our PAW files hold the 4f electrons of Nd in the core, as those of a trivalent ion, so its 4f moments and levels are left out unless a method treats that shell by name."]}, "notes": ["Our DFT code calculated the vibrations at Γ by perturbation theory in r²SCAN, for the relaxed crystal."], "values": {"lowest_optical_vibration_at_Γ_in_cm⁻¹": 85, "highest_vibration_at_Γ_without_the_longitudinal_shift_in_cm⁻¹": 898}, "structure": {"origin_choice": 2, "cell": {"a": 7.362, "c": 6.437}, "sites": [["Nd", "4a", 0, 0.75, 0.125], ["V", "4b", 0, 0.25, 0.375], ["O", "16h", 0, 0.0708, 0.2062]], "relaxed_in": "r²SCAN", "starting_structure": "a measured one from the Crystallography Open Database"}, "notes_on_the_results": {"notes": ["Optical vibrations at Γ in cm⁻¹, each with the element that has the largest share of its kinetic energy: 85 (100% O), 116 (×2, 56% Nd), 129 (86% Nd), 157 (×2, 56% O), 163 (100% O), 169 (×2, 38% O), 227 (45% O), 244 (×2, 65% O), 246 (51% O), 267 (100% O), 268 (×2, 91% O), 307 (×2, 79% O), 337 (100% O), 381 (×2, 89% O), 388 (100% O), 450 (69% O), 455 (100% O), 478 (78% O), 787 (×2, 67% O), 812 (61% O), 818 (66% O), 826 (×2, 68% O), 886 (100% O), 898 (100% O). In a polar crystal these are the transverse frequencies.", "Each element's frequency in cm⁻¹, if one of its atoms moved in every primitive cell, all in step, with the other atoms held, as a root mean square over sites and directions: Nd 147, V 514 and O 492. The root mean square of all the frequencies at Γ, with the three acoustic ones as zero, is 457 cm⁻¹."]}, "run_times": {"this_calculation": ["Our DFT code, r²SCAN DFPT Γ-point phonons with their ground state (12 atoms, 45 k-points): 69 s on 16 vCPUs (Intel Xeon)."]}}